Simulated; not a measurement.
{"formula": "YNiGe2", "space_group": "Immm", "property": "Bader charges", "method": {"name": "r²SCAN, with Bader's analysis of the density", "program": "our DFT code", "known_error": "In our tests on over 100 crystals, our DFT code's and VASP's mean charges of an element differed by 0.01 e in the median, and by about 0.3 e at most, in perchlorates, where our DFT code's match a calculation with all the electrons."}, "notes": ["Sites are numbered by element in the order of the structure's list, and are given only where an element's atoms differ by 0.05 e or more.", "A Bader charge is not an oxidation state: in a salt it's usually smaller, and in an alloy it also counts how the atoms share the space.", "Our own script averages the atoms' charges, and gives any maximum of the density on a bond between two like atoms of a non-metal or metalloid to those atoms.", "Electrons between the atoms, as in an electride, count as an atom's unless the density has a maximum there."], "structure": {"cell": {"a": 4.154, "b": 8.466, "c": 15.918}, "sites": [["Y", "4g", 0, 0.2417, 0], ["Y", "4i", 0, 0, 0.2042], ["Ni", "8l", 0, 0.2492, 0.3515], ["Ge", "4i", 0, 0, 0.4207], ["Ge", "4j", 0.5, 0, 0.0768], ["Ge", "8l", 0, 0.3424, 0.196]], "relaxed_in": "r²SCAN", "starting_structure": "a guess, made by putting other elements into another crystal's structure, and relaxing or resizing it with learned potentials"}, "values": {"mean_charges_e": {"Y": 1.68, "Ni": -0.57, "Ge": -0.56}, "charges_of_unlike_sites_e": {"Y1": 1.73, "Y2": 1.63, "Ge1": -0.45, "Ge2": -1.02, "Ge3": -0.37}, "mean_basin_volumes_Å3": {"Y": 15.2, "Ni": 14.8, "Ge": 20.0}}, "ground_state": {"method": "r²SCAN", "program": "our DFT code", "energy_above_hull_meV_per_atom": 14, "magnetic_order": "none"}, "notes_on_the_results": {"notes": ["The remaining notes are on the crystal's structure and ground state.", "The crystal lies 14 meV per atom above another structure of this formula, one from the Materials Project in space group Cmcm."]}, "run_times": {"this_property": ["Our DFT code, r²SCAN single point with Bader charges (16 atoms, 384 k-points): 42 s on 16 vCPUs (Intel Xeon)."]}}